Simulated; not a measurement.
{"formula": "Ba2CeZnS5", "space_group": "Cmc2_1", "property": "electric field gradients and quadrupole couplings", "method": {"name": "r²SCAN+rVV10", "program": "dft", "known_error": "In our tests on 74 crystals, 83 quadrupole couplings of various elements lay typically 10% from the measured ones, and within 25% four times in five, though small ones can be far off."}, "notes": ["The gradients are for atoms at rest. Vzz is the tensor's principal value of largest size. A coupling is the size of eQVzz/h, for the isotope's tabulated quadrupole moment Q (Stone, IAEA, INDC(NDS)-0833, 2021). A site's number counts its element's sites in the structure's order.", "Spin–orbit coupling is left out, which can move the gradients at and beside Ce. In our tests it moved some heavy elements' by next to nothing, and Bi's in Bi₂Se₃ by over half.", "The remaining notes are on the crystal's structure and ground state.", "r²SCAN leaves the 4f electron of trivalent Ce at the Fermi level, which can make an insulator a metal. A partly filled 4f shell has several states in r²SCAN, and a calculation can end in one that is up to 0.1 eV per atom above the lowest."], "caution": "Some of these results are doubtful; see the notes after them.", "values": {"sites": {"Ba1": {"Vzz_1e21_V_per_m2": -7.63, "asymmetry": 0.91, "isotope": "137Ba", "quadrupole_coupling_size_MHz": 43.5, "highest_NQR_line_MHz": 24.6}, "Ba2": {"Vzz_1e21_V_per_m2": 6.49, "asymmetry": 0.27, "isotope": "137Ba", "quadrupole_coupling_size_MHz": 37.0, "highest_NQR_line_MHz": 18.7}, "Ce": {"Vzz_1e21_V_per_m2": 9.49, "asymmetry": 0.54}, "Zn": {"Vzz_1e21_V_per_m2": 5.65, "asymmetry": 0.64, "Vzz_axis": "towards a neighbouring S", "isotope": "67Zn", "quadrupole_coupling_size_MHz": 16.7, "highest_NQR_line_MHz": 4.68}, "S1": {"Vzz_1e21_V_per_m2": 6.43, "asymmetry": 0.43, "isotope": "33S", "quadrupole_coupling_size_MHz": 10.8, "highest_NQR_line_MHz": 5.56}, "S2": {"Vzz_1e21_V_per_m2": -1.05, "asymmetry": 0.02, "isotope": "33S", "quadrupole_coupling_size_MHz": 1.76, "highest_NQR_line_MHz": 0.881}, "S3": {"Vzz_1e21_V_per_m2": 3.13, "asymmetry": 0.09, "isotope": "33S", "quadrupole_coupling_size_MHz": 5.25, "highest_NQR_line_MHz": 2.63}, "S4": {"Vzz_1e21_V_per_m2": 0.89, "asymmetry": 0.21, "isotope": "33S", "quadrupole_coupling_size_MHz": 1.49, "highest_NQR_line_MHz": 0.75}, "S5": {"Vzz_1e21_V_per_m2": 7.28, "asymmetry": 0.2, "isotope": "33S", "quadrupole_coupling_size_MHz": 12.2, "highest_NQR_line_MHz": 6.15}}}, "structure": {"cell": {"a": 4.146, "b": 17.773, "c": 12.739}, "sites": [["Ba", "4a", 0, 0.1117, 0], ["Ba", "4a", 0, 0.1236, 0.3636], ["Ce", "4a", 0, 0.2007, 0.6684], ["Zn", "4a", 0, 0.4457, 0.2543], ["S", "4a", 0, 0.0465, 0.6601], ["S", "4a", 0, 0.2946, 0.0281], ["S", "4a", 0, 0.3116, 0.3129], ["S", "4a", 0, 0.3486, 0.6796], ["S", "4a", 0, 0.498, 0.9132]], "relaxed_in": "r²SCAN+rVV10", "starting_structure": "a calculated one from the Alexandria database"}, "ground_state": {"method": "r²SCAN+rVV10", "program": "dft", "energy_above_hull_meV_per_atom": 10, "magnetic_order": "none"}, "notes_on_the_results": {"notes": ["Where the asymmetry is near 1, Vzz's sign and axis say little.", "The remaining notes are on the crystal's structure and ground state.", "At its size, the gap in r²SCAN+rVV10 is typically 20 to 40% too narrow, by our tests, and can be under half the real one.", "Its Ce comes out tetravalent, with no moment, which is doubtful in a compound without N, O, F or Cl: in our tests Ce was trivalent in all 30 such compounds that had a gap and a measured structure, though most of their formulas ask for that. So the real crystal, if it exists, may have moments on Ce, and then a narrower gap or none, whatever the method's usual error."]}, "run_times": {"this_property": ["r²SCAN+rVV10 single point with electric field gradients (18 atoms, 120 k-points): 26 s on 16 vCPUs (AMD EPYC)."]}}